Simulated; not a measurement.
{"formula": "C20H20Br4O8", "space_group": "P-1", "property": "spin–orbit splittings at the band edges", "method": {"name": "r²SCAN with spin–orbit coupling", "program": "dft", "known_error": "In our tests on 11 semiconductors with no atom heavier than tellurium, r²SCAN's split-off energies were typically 5% under the measured ones (in Carrier and Wei, arXiv:cond-mat/0403409), while its gaps are usually too narrow, and its spin splittings have had only one test against measurement (Sakano et al., arXiv:1205.3005)."}, "notes": ["The bands, and so the gap, were made self-consistent with spin–orbit coupling, with no atom moved.", "The crystal has an inversion, which with time reversal keeps every level twofold, so no band's spins are split.", "Coordinates of k are in the reciprocal axes of the conventional cell."], "caution": "The crystal's structure or ground state is in some doubt; see the notes after the results.", "structure": {"cell": {"a": 6.841, "b": 7.637, "c": 11.868, "alpha": 100.77, "beta": 96.62, "gamma": 106.76}, "sites": [["C", "2i", 0.0179, 0.1215, 0.1969], ["C", "2i", 0.0993, 0.2595, 0.5086], ["C", "2i", 0.1055, 0.2261, 0.8871], ["C", "2i", 0.1494, 0.6361, 0.1601], ["C", "2i", 0.1441, 0.0452, 0.8824], ["C", "2i", 0.1681, 0.2725, 0.3935], ["C", "2i", 0.3165, 0.0243, 0.9432], ["C", "2i", 0.3522, 0.8445, 0.9232], ["C", "2i", 0.3702, 0.6914, 0.2185], ["C", "2i", 0.4737, 0.1787, 0.0249], ["H", "2i", 0.0645, 0.7552, 0.4967], ["H", "2i", 0.0433, 0.5562, 0.2076], ["H", "2i", 0.133, 0.5503, 0.0727], ["H", "2i", 0.1376, 0.1506, 0.545], ["H", "2i", 0.1629, 0.4024, 0.3697], ["H", "2i", 0.237, 0.7243, 0.8638], ["H", "2i", 0.3234, 0.2611, 0.3929], ["H", "2i", 0.4151, 0.5675, 0.224], ["H", "2i", 0.476, 0.7822, 0.1766], ["H", "2i", 0.4521, 0.315, 0.0428], ["O", "2i", 0.0195, 0.114, 0.3087], ["O", "2i", 0.0968, 0.8034, 0.1513], ["O", "2i", 0.1311, 0.2483, 0.1644], ["O", "2i", 0.2336, 0.3816, 0.9181], ["Br", "2i", 0.247, 0.4958, 0.6231], ["Br", "2i", 0.4131, 0.8353, 0.3799]], "relaxed_in": "r²SCAN+rVV10", "starting_structure": "a measured one from the Crystallography Open Database"}, "values": {"r²SCAN_gap_without_the_coupling_eV": 1.67, "r²SCAN_gap_with_the_coupling_eV": 1.67, "valence_top_at": "zone-boundary point k = (0, 0.5, −0.5)", "conduction_bottom_at": "zone-boundary point k = (0, 0.5, −0.5)", "valence_spin_splitting_meV": 0, "valence_spin_splitting_coefficient_α_eV_Å": 0, "conduction_spin_splitting_meV": 0, "conduction_spin_splitting_coefficient_α_eV_Å": 0}, "ground_state": {"method": "r²SCAN+rVV10", "program": "dft", "energy_above_hull_meV_per_atom": 264, "magnetic_order": "none"}, "notes_on_the_results": {"notes": ["Without the coupling, neither edge is a threefold level that lies clear of the other bands, so no split-off energy is given.", "The remaining notes are on the crystal's structure and ground state.", "Its volume ends 5% smaller than in the measured structure from which it began. The calculation leaves out thermal and zero-point expansion.", "In our tests on crystals of molecules, so narrow a gap in r²SCAN+rVV10 was typically 25 to 40% narrower than HSE06's, which may itself be too narrow."]}, "run_times": {"this_property": ["r²SCAN single point, 2 runs (52 atoms): 11 s (18 k-points) and 27 s (84 k-points) on 16 vCPUs (Intel Xeon).", "r²SCAN single point with band energies, 2 runs (52 atoms, 18 k-points): 14 s (bands at 15 k-points) and 17 s (bands at 81 k-points) on 16 vCPUs.", "r²SCAN+SOC single point with band energies (52 atoms, 18 k-points, with a search for the band edges over many further k-points): 19 s on 16 vCPUs (AMD EPYC).", "Together these used 23 vCPU-minutes."]}}